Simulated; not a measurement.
{"material": "GaGeTe on PtSeTe", "family": "stacked monolayers of unlike semiconductors", "design": {"first": "PtSeTe", "second": "GaGeTe"}, "what": "The band offsets of one monolayer on another. The barrier for an electron is the second sheet's conduction edge less the first's, and for a hole the first's valence edge less the second's. Where a sheet's two faces are of different elements, the one named last faces the other sheet. A polar sheet's free structure may be given either way up. No sheet's stability was tested. Structures are Cartesian, in Å.", "method": "Each free sheet is relaxed in r²SCAN+rVV10 within its structure type, after a rough relaxation in PBEsol. Its band edges against the vacuum are HSE06's, with r²SCAN's shift by spin–orbit coupling. A slightly strained common cell, relaxed in r²SCAN+rVV10, adds the dipole that joining makes. It stands for a twisted or incommensurate stack, on which the spacing and binding depend. The sheets' mixing of states and screening of each other are left out, as are excitons, and an alloy is one ordered cell. All is in VASP, without spin polarisation.", "check_against_measurements": {"summary": "No barrier for electrons was scored against a measurement in this family. Five between dichalcogenides of Mo, W or Pt were missed by 0.07 eV on average (Baranowski 2017, Li 2021, Catanzaro 2023, Zhao 2024, Zhang 2025). The one that was found for another sheet, from MoS₂ into BN, is converted from two measurements for holes that disagree (Xing 2020, Huberich 2026), and the calculation is 1.3 eV under their mean. The barrier for holes failed its check, mostly through doubtful measurements that it missed by up to 2.8 eV, as from WSe₂ into SnS₂ (Zribi 2019). It was 0.4 to 0.5 eV too small into BN from three dichalcogenides (Ulstrup 2019, Sushko 2020, Magorrian 2022), and 0.4 too large from MoSe₂ into PbI₂ (Xiao 2020). From WS₂ into GaS it is 0.97 eV, against 0.58 for stoichiometric GaS and 0.92 for a sulphur-poor film (Lu 2021). The least change below is a guess from those misses. No binding energy was checked.", "properties": {"barrier for electrons": {"bar": "unchecked", "least_change_taken_as_resolved": "0.6 eV"}}, "failed": {"barrier for holes": "an error in a change of 1.12 eV, against a bar of 0.35 and 1.07 for predicting no change, mostly through three doubtful measurements among nine"}}, "caution": "Some of these results are doubtful; see the notes after them.", "first": {"name": "PtSeTe", "formula": "PtTeSe", "structure_type": "octahedra, like CdI₂", "edges_against_the_facing_vacuum_eV": {"r2SCAN": {"valence": -4.976, "conduction": -3.849}, "HSE06": {"valence": -5.115, "conduction": -3.682}, "HSE06_with_spin_orbit_shift": {"valence": -4.844, "conduction": -3.713}}, "edges_in_this_cell's_zone": ["Γ", "0.82 Å⁻¹ from Γ"], "gap_eV": 1.131, "least_direct_gap_eV": 1.656, "vacuum_rise_from_far_to_facing_side_eV": -0.883, "before_relaxing": {"symbols": ["Se", "Pt", "Te"], "cell": [[3.6608, 0.0, 0.0], [-1.8304, 3.170346, 0.0], [0.0, 0.0, 17.188142]], "positions": [[-0.0, 2.113564, 7.0], [0.0, 0.0, 8.444454], [1.8304, 1.056782, 10.188142]]}, "relaxed": {"symbols": ["Se", "Pt", "Te"], "cell": [[3.832608, 0.0, 0.0], [-1.916304, 3.319136, 0.0], [0.0, 0.0, 16.727501]], "positions": [[-0.0, 2.212757, 7.0], [-0.0, 0.0, 8.309944], [1.916304, 1.106379, 9.727501]]}}, "second": {"name": "GaGeTe", "formula": "GaGeTe", "structure_type": "a honeycomb of Ge between two of GaTe", "edges_against_the_facing_vacuum_eV": {"r2SCAN": {"valence": -5.167, "conduction": -3.912}, "HSE06": {"valence": -5.391, "conduction": -3.722}, "HSE06_with_spin_orbit_shift": {"valence": -5.299, "conduction": -3.714}}, "edges_in_this_cell's_zone": ["0.07 Å⁻¹ from Γ", "Γ"], "gap_eV": 1.585, "least_direct_gap_eV": 1.588, "vacuum_rise_from_far_to_facing_side_eV": 0.0, "before_relaxing": {"symbols": ["Ga", "Ge", "Te", "Ge", "Ga", "Te"], "cell": [[4.131088, 0.0, 0.0], [-2.065544, 3.577627, 0.0], [0.0, 0.0, 22.272338]], "positions": [[0.0, 0.0, 14.005395], [0.0, 0.0, 11.530852], [0.0, 2.385085, 15.272338], [2.065544, 1.192542, 10.741486], [2.065544, 1.192542, 8.266943], [0.0, 2.385085, 7.0]]}, "relaxed": {"symbols": ["Ga", "Ge", "Te", "Ge", "Ga", "Te"], "cell": [[4.049257, 0.0, 0.0], [-2.024629, 3.50676, 0.0], [0.0, 0.0, 22.171237]], "positions": [[0.0, 0.0, 13.910005], [0.0, 0.0, 11.484491], [0.0, 2.33784, 15.171237], [2.024629, 1.16892, 10.686745], [2.024629, 1.16892, 8.261232], [0.0, 2.33784, 7.0]]}}, "alignment": "type II, with electrons in GaGeTe and holes in PtSeTe, 1.05 eV apart", "barriers_from_first_into_second_eV": {"electron": -0.079, "hole": 0.532}, "stack": {"principal_strains": [[0.0076, 0.0076], [-0.0074, -0.0074]], "spacing_A": 3.9, "rigid_binding_meV_per_A2": 13.2, "rise_of_second_sheet_by_the_dipole_eV": -0.077, "before_relaxing": {"symbols": ["Se", "Pt", "Te", "Se", "Pt", "Te", "Se", "Pt", "Te", "Se", "Pt", "Te", "Se", "Pt", "Te", "Se", "Pt", "Te", "Se", "Pt", "Te", "Se", "Pt", "Te", "Se", "Pt", "Te", "Se", "Pt", "Te", "Se", "Pt", "Te", "Se", "Pt", "Te", "Se", "Pt", "Te", "Ga", "Ge", "Te", "Ge", "Ga", "Te", "Ga", "Ge", "Te", "Ge", "Ga", "Te", "Ga", "Ge", "Te", "Ge", "Ga", "Te", "Ga", "Ge", "Te", "Ge", "Ga", "Te", "Ga", "Ge", "Te", "Ge", "Ga", "Te", "Ga", "Ge", "Te", "Ge", "Ga", "Te", "Ga", "Ge", "Te", "Ge", "Ga", "Te", "Ga", "Ge", "Te", "Ge", "Ga", "Te", "Ga", "Ge", "Te", "Ge", "Ga", "Te", "Ga", "Ge", "Te", "Ge", "Ga", "Te", "Ga", "Ge", "Te", "Ge", "Ga", "Te", "Ga", "Ge", "Te", "Ge", "Ga", "Te"], "cell": [[13.923242, 0.0, 0.0], [6.961619, 12.057881, 0.0], [0.0, 0.0, 28.480738]], "positions": [[12.316713, 9.58447, 7.0], [10.710185, 11.130352, 8.309944], [10.174676, 8.966116, 9.727501], [16.065278, 8.65694, 7.0], [14.45875, 10.202822, 8.309944], [13.923241, 8.038587, 9.727501], [5.890601, 7.729411, 7.0], [18.207315, 9.275293, 8.309944], [17.671806, 7.111058, 9.727501], [9.639166, 6.801882, 7.0], [8.032638, 8.347764, 8.309944], [7.49713, 6.183528, 9.727501], [13.387732, 5.874352, 7.0], [11.781204, 7.420234, 8.309944], [11.245695, 5.255999, 9.727501], [3.213055, 4.946823, 7.0], [15.529769, 6.492705, 8.309944], [14.99426, 4.32847, 9.727501], [6.96162, 4.019294, 7.0], [5.355092, 5.565176, 8.309944], [4.819584, 3.400941, 9.727501], [10.710185, 3.091765, 7.0], [9.103658, 4.637646, 8.309944], [8.568149, 2.473411, 9.727501], [14.458751, 2.164235, 7.0], [12.852223, 3.710117, 8.309944], [12.316714, 1.545882, 9.727501], [4.284074, 1.236706, 7.0], [2.677546, 2.782588, 8.309944], [2.142037, 0.618353, 9.727501], [8.032639, 0.309177, 7.0], [6.426111, 1.855059, 8.309944], [12.852222, 11.748704, 9.727501], [18.742824, 11.439528, 7.0], [10.174677, 0.927529, 8.309944], [16.600787, 10.821175, 9.727501], [8.568147, 10.511999, 7.0], [0.0, 0.0, 8.309944], [6.426111, 9.893646, 9.727501], [17.714051, 10.218234, 14.570733], [17.714051, 10.218234, 16.996247], [4.951079, 8.208587, 13.309501], [16.553781, 8.208587, 17.793993], [16.553781, 8.208587, 20.219506], [4.951079, 8.208587, 21.480738], [10.75243, 10.218234, 14.570733], [10.75243, 10.218234, 16.996247], [11.9127, 8.208587, 13.309501], [9.59216, 8.208587, 17.793993], [9.59216, 8.208587, 20.219506], [11.9127, 8.208587, 21.480738], [14.233241, 8.208587, 14.570733], [14.233241, 8.208587, 16.996247], [15.393511, 6.19894, 13.309501], [13.07297, 6.19894, 17.793993], [13.07297, 6.19894, 20.219506], [15.393511, 6.19894, 21.480738], [7.27162, 8.208587, 14.570733], [7.27162, 8.208587, 16.996247], [8.43189, 6.19894, 13.309501], [6.111349, 6.19894, 17.793993], [6.111349, 6.19894, 20.219506], [8.43189, 6.19894, 21.480738], [10.752431, 6.19894, 14.570733], [10.752431, 6.19894, 16.996247], [11.912701, 4.189293, 13.309501], [9.59216, 4.189293, 17.793993], [9.59216, 4.189293, 20.219506], [11.912701, 4.189293, 21.480738], [14.233241, 4.189294, 14.570733], [14.233241, 4.189294, 16.996247], [1.47027, 2.179647, 13.309501], [13.072971, 2.179646, 17.793993], [13.072971, 2.179646, 20.219506], [1.47027, 2.179647, 21.480738], [3.79081, 6.19894, 14.570733], [3.79081, 6.19894, 16.996247], [4.95108, 4.189293, 13.309501], [2.630539, 4.189293, 17.793993], [2.630539, 4.189293, 20.219506], [4.95108, 4.189293, 21.480738], [7.27162, 4.189294, 14.570733], [7.27162, 4.189294, 16.996247], [8.431891, 2.179647, 13.309501], [6.11135, 2.179646, 17.793993], [6.11135, 2.179646, 20.219506], [8.431891, 2.179647, 21.480738], [10.752431, 2.179647, 14.570733], [10.752431, 2.179647, 16.996247], [11.912701, 0.17, 13.309501], [9.592161, 0.17, 17.793993], [9.592161, 0.17, 20.219506], [11.912701, 0.17, 21.480738], [3.79081, 2.179647, 14.570733], [3.79081, 2.179647, 16.996247], [4.95108, 0.17, 13.309501], [2.63054, 0.17, 17.793993], [2.63054, 0.17, 20.219506], [4.95108, 0.17, 21.480738], [7.271621, 0.17, 14.570733], [7.271621, 0.17, 16.996247], [15.39351, 10.218234, 13.309501], [13.07297, 10.218234, 17.793993], [13.07297, 10.218234, 20.219506], [15.39351, 10.218234, 21.480738], [0.31, 0.17, 14.570733], [0.31, 0.17, 16.996247], [8.43189, 10.218234, 13.309501], [6.111349, 10.218234, 17.793993], [6.111349, 10.218234, 20.219506], [8.43189, 10.218234, 21.480738]]}, "relaxed": {"symbols": ["Se", "Pt", "Te", "Se", "Pt", "Te", "Se", "Pt", "Te", "Se", "Pt", "Te", "Se", "Pt", "Te", "Se", "Pt", "Te", "Se", "Pt", "Te", "Se", "Pt", "Te", "Se", "Pt", "Te", "Se", "Pt", "Te", "Se", "Pt", "Te", "Se", "Pt", "Te", "Se", "Pt", "Te", "Ga", "Ge", "Te", "Ge", "Ga", "Te", "Ga", "Ge", "Te", "Ge", "Ga", "Te", "Ga", "Ge", "Te", "Ge", "Ga", "Te", "Ga", "Ge", "Te", "Ge", "Ga", "Te", "Ga", "Ge", "Te", "Ge", "Ga", "Te", "Ga", "Ge", "Te", "Ge", "Ga", "Te", "Ga", "Ge", "Te", "Ge", "Ga", "Te", "Ga", "Ge", "Te", "Ge", "Ga", "Te", "Ga", "Ge", "Te", "Ge", "Ga", "Te", "Ga", "Ge", "Te", "Ge", "Ga", "Te", "Ga", "Ge", "Te", "Ge", "Ga", "Te", "Ga", "Ge", "Te", "Ge", "Ga", "Te"], "cell": [[13.923242, 0.0, 0.0], [6.961619, 12.057881, 0.0], [0.0, 0.0, 28.789353]], "positions": [[12.31818, 9.584716, 7.000718], [10.709663, 11.129562, 8.299028], [10.175255, 8.965388, 9.70245], [16.066601, 8.655904, 7.000307], [14.460932, 10.201608, 8.297303], [13.925561, 8.03831, 9.704322], [5.891025, 7.729105, 7.00127], [18.208179, 9.275141, 8.299332], [17.667661, 7.10807, 9.701436], [9.640561, 6.805031, 7.000608], [8.032424, 8.349752, 8.298883], [7.49099, 6.182993, 9.692217], [13.388312, 5.875821, 7.000254], [11.781709, 7.42227, 8.298793], [11.244466, 5.262059, 9.697462], [3.210282, 4.945856, 7.000225], [15.529007, 6.492, 8.299158], [14.993226, 4.329049, 9.702961], [6.961103, 4.019506, 7.000179], [5.353475, 5.565773, 8.295566], [4.817693, 3.395492, 9.690272], [10.711043, 3.092793, 7.000323], [9.104718, 4.6394, 8.293532], [8.569946, 2.476466, 9.684678], [14.455394, 2.164129, 7.00184], [12.852885, 3.710961, 8.298241], [12.318101, 1.55184, 9.699571], [4.282226, 1.235891, 7.000737], [2.675322, 2.781131, 8.29746], [2.143993, 0.616099, 9.702171], [8.034591, 0.307415, 7.0], [6.425309, 1.85358, 8.292624], [12.858843, 11.744585, 9.694446], [18.744882, 11.436963, 7.002014], [10.177322, 0.927273, 8.295676], [16.60487, 10.822482, 9.698344], [8.568846, 10.513932, 7.002803], [0.000249, -0.000321, 8.302842], [6.424342, 9.893547, 9.703794], [17.710269, 10.217918, 14.875295], [17.717084, 10.217873, 17.292883], [4.952308, 8.209862, 13.594436], [16.557088, 8.208911, 18.098464], [16.549811, 8.208229, 20.515515], [4.950539, 8.208754, 21.788948], [10.74766, 10.216279, 14.875174], [10.756621, 10.218155, 17.292898], [11.913553, 8.206839, 13.592788], [9.596187, 8.208651, 18.097556], [9.588608, 8.208116, 20.5155], [11.911965, 8.208589, 21.789192], [14.228993, 8.207367, 14.875729], [14.236927, 8.208338, 17.292882], [15.393726, 6.200993, 13.591487], [13.076872, 6.199311, 18.098619], [13.069335, 6.198561, 20.515564], [15.392974, 6.199035, 21.789353], [7.267484, 8.209579, 14.875191], [7.276039, 8.208783, 17.292966], [8.438607, 6.197974, 13.603193], [6.114914, 6.199307, 18.097604], [6.107626, 6.198704, 20.515466], [8.431353, 6.198927, 21.788866], [10.750214, 6.198371, 14.876535], [10.757806, 6.198732, 17.293181], [11.915641, 4.184563, 13.598], [9.596103, 4.189648, 18.097591], [9.588611, 4.188862, 20.51548], [11.912115, 4.189155, 21.789085], [14.23113, 4.189023, 14.875492], [14.237538, 4.190323, 17.292905], [1.469203, 2.182938, 13.593986], [13.076813, 2.180319, 18.097622], [13.069284, 2.179345, 20.51546], [1.469744, 2.179692, 21.788915], [3.786139, 6.200546, 14.876414], [3.794257, 6.200257, 17.293105], [4.952107, 4.196186, 13.60517], [2.634215, 4.19009, 18.098135], [2.62675, 4.189205, 20.515494], [4.950614, 4.189463, 21.788945], [7.26778, 4.189903, 14.878916], [7.275928, 4.189933, 17.293889], [8.429757, 2.176339, 13.611418], [6.115101, 2.18002, 18.097432], [6.107503, 2.17939, 20.515419], [8.431226, 2.179692, 21.788839], [10.751182, 2.178536, 14.877186], [10.756659, 2.179377, 17.29344], [11.910208, 0.16538, 13.596179], [9.595682, 0.170244, 18.097552], [9.58821, 0.169479, 20.515424], [11.912054, 0.170029, 21.788769], [3.786003, 2.179004, 14.876727], [3.794344, 2.181167, 17.29328], [4.94583, 0.173434, 13.601315], [2.634473, 0.170451, 18.097256], [2.626774, 0.169743, 20.515421], [4.950366, 0.170179, 21.788864], [7.266743, 0.167583, 14.878052], [7.274737, 0.169554, 17.293559], [15.387658, 10.215689, 13.596694], [13.076725, 10.218242, 18.098109], [13.069072, 10.217718, 20.515473], [15.392749, 10.21842, 21.789144], [0.307194, 0.16931, 14.874057], [0.313853, 0.170573, 17.292701], [8.432693, 10.218733, 13.592344], [6.114892, 10.218528, 18.097221], [6.107509, 10.21785, 20.51543], [8.431261, 10.218306, 21.788707]]}}, "notes_on_the_results": {"warnings": ["One barrier is too near zero for this method to settle the type of alignment."]}, "run_times": ["r²SCAN+rVV10 relaxation of a free sheet in VASP, on 8×8 k-points, 2 runs (3 to 6 atoms): 278 to 556 s each on 16 vCPUs (AMD EPYC).", "r²SCAN and HSE06 bands of a free sheet in VASP, on 12×12 k-points, 2 runs (3 to 6 atoms): 87 to 1,013 s each on 16 vCPUs (AMD EPYC, Intel Xeon).", "r²SCAN bands of a free sheet with spin–orbit coupling in VASP, on 24×24 k-points, 2 runs (3 to 6 atoms): 362 to 518 s each on 16 vCPUs (AMD EPYC).", "r²SCAN+rVV10 search for the stack's spacing in VASP, on 2×2 k-points (111 atoms): 7,634 s on 60 vCPUs (AMD EPYC).", "r²SCAN+rVV10 relaxation of the stack in VASP, on 2×2 k-points (111 atoms): 4,268 s on 60 vCPUs (AMD EPYC).", "r²SCAN+rVV10 energy and dipole of the stack in VASP, on 2×2 k-points (111 atoms): 3,010 s on 60 vCPUs (AMD EPYC).", "r²SCAN+rVV10 energy and dipole of the stack's lower sheet in VASP, on 2×2 k-points (39 atoms): 536 s on 60 vCPUs (AMD EPYC).", "r²SCAN+rVV10 energy and dipole of the stack's upper sheet in VASP, on 2×2 k-points (72 atoms): 1,611 s on 60 vCPUs (AMD EPYC)."]}